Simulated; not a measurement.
{"title": "A matched pair for the selective deposition of Mo: Mo(CO)₆, with SiPh(OMe)₃ as the inhibitor, on Mo(110) and on SiO₂", "precursor": "Mo(CO)₆ [hexacarbonylmolybdenum]", "inhibitor": "SiPh(OMe)₃ [trimethoxy(phenyl)silane]", "co-reactant": "H₂ [hydrogen]", "series": ["Selective deposition: Mo(CO)₆ [hexacarbonylmolybdenum], after each inhibitor, on two surfaces. The first is bare Mo(110), and the second is amorphous SiO₂ with 4.1 OH per nm²"], "method": "Plane-wave PAW DFT, on periodic slabs. Learned potentials quenched any glass and proposed the poses and paths, and r²SCAN+rVV10 refined the lowest, so it gives the structures, bond lengths and charges. The other functionals' energies are single points on those structures, with hybrids only where the slab has a gap. A lower pose or path may exist, and only a few sorts of first reaction were searched. On a layer those were up to three sorts at what is left of the surface, and one attack on the inhibitor.", "known_errors": "Such calculations failed our test of whether they predict a measured selectivity. A kinetic rule, which we fixed beforehand, turned their energies into a call of growth on one surface, on the other, or with no selectivity. It was right for 22 of 50 published cases (44%), where always saying “no selectivity” is right for 25. Of the 25 selective cases it got 6 and had 3 backwards, and it called 9 of the other 25 selective. Where all the functionals agreed it was right for 19 of 38. On 24 further cases it got 11, as does that same guess. This tests the slabs, the energies and that rule together, and says nothing of any one energy's accuracy. The simpler comparisons of rates that are given here weren't tested themselves, and neither they nor the methods' agreement should be read as a forecast of whether or where a film grows. Each surface is one small, ideal patch, which is taken to stay as it is. A rate is that of the most reactive site that was found, however scarce, so a face with few such sites can seem as reactive as one with many. Steps, grain boundaries, dirt, later reactions, the precursor's decomposition in the gas and the growth of nuclei are left out, so a ratio of first steps' rates isn't a film's selectivity. This method's transition states missed our check against measurements: r²SCAN+rVV10 put 18 of 19, mostly of small molecules on silicon and metals, lower against the gas than experiments do, and was off by 0.38 eV on average (76% of their mean size, or 3.7 decades in a rate at 250 °C), and rev-vdW-DF2 by 0.30 eV (59%). A second check judged r²SCAN+rVV10's mean errors by pass marks that we fixed beforehand. Its measurements are mostly of small molecules, and its desorptions mostly of weakly bound ones, near 200 K. The 55 free-energy barriers to desorption from metals were 22% off, mostly too high, which passes, but is no better than guessing one value for all (rev-vdW-DF2 was 30% off, mostly too low, and misses). Without Au and Ag r²SCAN+rVV10's error is 32%, which would miss. The 31 on bare oxides and graphite were 18% off, which passes (rev-vdW-DF2 was 29% off, and misses). The 20 prefactors of desorption were 1.5 decades off, mostly too high, which only just passes, but is no better than guessing one value for all. The 16 free-energy barriers to a first reaction on metals were 26% off, mostly too low, which misses (rev-vdW-DF2 was 26% off, mostly too low, and misses). The 14 free-energy barriers to a layer's decomposition on metals were 51% off, mostly too high, which misses, and is no better than guessing one value for all (rev-vdW-DF2 was 50% off, and misses). The worst was four times too high, in a perfect layer that left its fragments no free site, and 3 more layers gave no value. The 10 chances that a precursor reacts at a collision were 4.2 decades off, too high in 8, which misses, and is no better than guessing one value for all (rev-vdW-DF2 was 4.0 decades off, too high in 8, and misses). About half of those references are our estimates from the dose that saturates a face, whereas the calculation is for its best site. The 12 chances that H₂ or CH₄ reacts at a collision with a metal were 1.6 decades off, too high in 12, which passes (rev-vdW-DF2 was 1.0 decades off, too high in 10, and passes). The 43 full layers' densities were 27% off, which misses. On metals the outcome was right for 42 of 43 molecules that react on heating, and 18 of 27 that leave whole, which misses. Another 5 of its slowest cases hadn't ended. No rate was checked for a precursor of Mo, Ru or Hf, on a native oxide, or for any precursor on a layer. The SiO₂ slab isn't in its lowest form. The values here count from the slab as it was prepared, unless they say otherwise.", "definitions": "Energies are electronic ones, in eV, with no zero-point term. A binding energy, a top and a reaction energy count from the surface and the molecule apart, and are negative where they lie lower. A reaction's top is its highest saddle, or what stands in for one, and its products may lie higher still. Its barrier is that top above the whole molecule's bound state, as it's given. No barrier was searched between that state and the gas or a path's start, so the desorption barrier is taken as the binding's size. A reaction's values are those of the site where its path was followed, and its product may lie lower at another. A table of the fastest reaction's rates takes each method's own fastest at each temperature. But on a layer each reaction's way in from the gas was followed too, and gives the top where it's the harder step. A layer's loss counts from the intact layer, with any co-reactant apart. It's that of one of the better-held molecules, so a weaker one may go sooner, and the last ones later. A method that has no value for it is given r²SCAN+rVV10's in the fates. Those and the uptakes are a freshly dosed layer's, before any co-reactant. A star marks what is bound to the surface, and ·H a molecule or ligand that has taken up a hydrogen.", "rates": {"about": "Rates are by transition-state theory, from each named method's energies on r²SCAN+rVV10's structures, with a value for each temperature. The spread is the range of the methods' logarithms. rev-vdW-DF2 and optB88-vdW are close kin, so their agreement shows little. Gases are ideal, with their translation, rigid rotation, symmetry number and spin. Calculated vibrations are r²SCAN+rVV10's harmonic ones, of the whole molecule and of the surface's light atoms that it engages. A small imaginary one counts as real, and any under 50 cm⁻¹ is raised to that. Vibrations from the clean face are r²SCAN+rVV10's harmonic ones for the same sort of state without the inhibitor, so they leave out any entropy that crowding takes. Estimated vibrations come from a rule of ours, which turns a gas's rigid motions into soft vibrations and is fitted to calculated ones, so their prefactors are only typical ones. On 919 calculated states, most of them outside that fit, it misses the free energy's thermal part by 12% on average (about 13-fold in a rate at 280 °C), and by far more with bulky ligands, so it's shifted to match a like calculated state where there is one. For a bulky precursor that is bonded or reacting on an insulator's layer, that shift instead comes from fits of ours to how tightly its structure is held, made on about 4,000 calculated states. With each face left out in turn, they miss those states' thermal part by 5% on average (about threefold in a rate at 250 °C). They're less sure in the most crowded states, and at a top that is no saddle. On a conductor's layer the same fits are used, and are less sure, since they were made on insulators. They're corrected there by half of their mean miss on the clean face, for that precursor or else for others. Every site is taken to cover 0.2 nm², to match the calculated one, to ignore its neighbours and to trap each molecule that strikes it while it's empty. Desorption follows from that by detailed balance. “At once” marks a constant over kT/h, about 10¹³ s⁻¹, where this theory fails and no spread is given. A reaction's rate is how fast an unreacted site is converted for good, if that were its only reaction. A product can fall back until its by-product leaves, or until a further step uses it up, which is assumed to take a second. Only the time that a site spends unreacted is counted, so a rate can exceed that step's. A reaction with no barrier, whose product lies below the bound molecule, is taken straight from the gas, with no wait as that molecule, so its rate is an upper limit. A layer's group that leaves as a molecule counts as lost only once it's in the gas. An H atom that splits off an arriving molecule on a metal is assumed not to return. The rate includes the wait for a molecule, so it can't exceed the collisions, and methods that all reach that limit may still differ on the barrier. Tunnelling, other conformers and a weakly bound molecule's free gliding are left out, so the spread isn't the whole error. These are single steps on an ideal face, and not rates of growth.", "celsius": [150, 250, 350], "pressures_Pa": {"precursor": 10, "inhibitor": 100, "co-reactant": 100}}, "surfaces": {"Mo(110)": {"is": "bare Mo(110)", "work_function_eV": {"r²SCAN+rVV10": 4.74}}, "SiO₂": {"is": "amorphous SiO₂ with 4.1 OH per nm²", "note": "This is one patch of 1.5 nm² of one glass, whose sites differ from each other and from other patches'. It has strained small rings, and hollows about 5 Å deep.", "slab's_band_edges_from_the_vacuum_eV": {"r²SCAN+rVV10": {"highest_filled": -8.15, "lowest_empty": -1.93}, "HSE06-D3(BJ)": {"highest_filled": -9.09, "lowest_empty": -1.75}}}}, "precursor_on_the_clean_surfaces": {"Mo(110)": {"cell": "1.12 nm², 64 atoms before the gas, 3×3 k-points and 540 eV", "doubts": ["Some of these results are doubtful; see the notes after them."], "whole_molecule": {"held_by": "9 bonds between its C and the face's Mo, 4 bonds between its Mo and the face's Mo and 5 bonds between its O and the face's Mo", "shortest_distances_Å": {"its C to the face's Mo": 2.02, "its Mo to the face's Mo": 2.69, "its O to the face's Mo": 2.12}, "its_most_stretched_bond": "Mo–C, by 22%", "bader_charge_of_the_bound_molecule_e": -3.18, "binding_energy_eV": {"r²SCAN+rVV10": -5.35, "rev-vdW-DF2": -4.77, "optB88-vdW": -4.51, "spread": "0.84 eV (16%)"}, "vibrations": "calculated", "desorption": {"log10_prefactor_per_second_at_250_C": 20.0, "log10_rate_constant_per_second": {"r²SCAN+rVV10": [-44.3, -32.0, -23.7], "rev-vdW-DF2": [-37.4, -26.4, -19.0], "optB88-vdW": [-34.3, -23.9, -16.9], "spread": [10.0, 6.8]}}}, "fastest_reaction_by_r²SCAN+rVV10_at_250_C": {"equation": "Mo(CO)₆ → Mo(CO)₅* + CO*", "doubts": ["Some of these results are doubtful; see the notes after them."], "sort": "scission of its Mo–CO bond", "lengths_at_its_top_Å": {"Mo–C, parting": 2.7}, "bader_charge_of_the_gas's_atoms_at_its_end_e": -3.06, "reaction_energy_eV": {"r²SCAN+rVV10": -5.92, "rev-vdW-DF2": -5.3, "optB88-vdW": -5.03, "spread": "0.89 eV (15%)"}, "vibrations": "calculated", "log10_prefactor_per_second_at_250_C": 12.5, "notes_on_the_results": {"doubts": ["One of its bonds parts where no saddle was located, so its saddle is that of another stage.", "Its reaction energy is that of a lower form of the product, to which no way was calculated."]}}, "notes_on_the_results": {"doubts": ["The bound molecule has a bond far longer than in the gas (Mo–C, by 22%), so it's only loosely called whole."]}}, "SiO₂": {"cell": "1.45 nm², 101 atoms before the gas, 1×1 k-points and 540 eV", "whole_molecule": {"held_by": "2 hydrogen bonds between its O and the face's H", "shortest_distances_Å": {"its O to the face's H": 1.9}, "bader_charge_of_the_bound_molecule_e": 0.0, "binding_energy_eV": {"r²SCAN+rVV10": -0.76, "rev-vdW-DF2": -0.64, "optB88-vdW": -0.95, "HSE06-D3(BJ)": -0.89, "ωB97M-V": -0.78, "spread": "0.31 eV (41%)"}, "vibrations": "calculated", "desorption": {"log10_prefactor_per_second_at_250_C": 17.6, "log10_rate_constant_per_second": {"r²SCAN+rVV10": [11.4, 12.3], "rev-vdW-DF2": [11.3, 12.5, "at once"], "optB88-vdW": [7.5, 9.5, 10.8], "HSE06-D3(BJ)": [8.3, 10.1, 11.3], "ωB97M-V": [9.6, 11.1, 12.2]}}}, "fastest_reaction_by_r²SCAN+rVV10_at_250_C": {"equation": "Mo(CO)₆ → Mo(CO)₅* + CO", "sort": "loss of its CO to the gas", "lengths_at_its_top_Å": {"Mo–C, parting": 3.02, "Mo–O, forming": 2.88}, "reaction_energy_with_the_by_product_in_the_gas_eV": {"r²SCAN+rVV10": 0.25, "rev-vdW-DF2": 0.41, "optB88-vdW": 0.06, "HSE06-D3(BJ)": 0.16, "ωB97M-V": 0.05, "spread": "0.36 eV (144%)"}, "desorption_barrier_of_the_by_product_eV": {"r²SCAN+rVV10": 0.11, "rev-vdW-DF2": 0.09, "optB88-vdW": 0.14, "HSE06-D3(BJ)": 0.12, "ωB97M-V": 0.11, "spread": "0.05 eV (45%)"}, "vibrations": "calculated", "log10_prefactor_per_second_at_250_C": 13.3}}}, "inhibitor_on_the_clean_surfaces": {"Mo(110)": {"cell": "1.12 nm², 64 atoms before the gas, 3×3 k-points and 540 eV", "doubts": ["Some of these results are doubtful; see the notes after them."], "whole_molecule": {"held_by": "10 bonds between its C and the face's Mo, 2 bonds between its O and the face's Mo and 1 bond between its Si and the face's Mo", "shortest_distances_Å": {"its C to the face's Mo": 2.18, "its O to the face's Mo": 2.28, "its Si to the face's Mo": 3.14}, "its_most_stretched_bond": "C–C, by 5%", "bader_charge_of_the_bound_molecule_e": -1.36, "binding_energy_eV": {"r²SCAN+rVV10": -4.49, "rev-vdW-DF2": -3.99, "optB88-vdW": -3.8, "spread": "0.69 eV (15%)"}, "vibrations": "calculated", "desorption": {"log10_prefactor_per_second_at_250_C": 21.1, "log10_rate_constant_per_second": {"r²SCAN+rVV10": [-32.8, -22.4, -15.5], "rev-vdW-DF2": [-26.8, -17.6, -11.4], "optB88-vdW": [-24.6, -15.9]}}}, "fastest_reaction_by_r²SCAN+rVV10_at_250_C": {"equation": "SiPh(OMe)₃ → SiPh(OMe)₂* + OMe*", "doubts": ["Some of these results are doubtful; see the notes after them."], "sort": "scission of its Si–OMe bond", "lengths_at_its_top_Å": {"Si–O, parting": 2.12}, "bader_charge_of_the_gas's_atoms_at_its_end_e": -2.09, "reaction_energy_eV": {"r²SCAN+rVV10": -5.04, "rev-vdW-DF2": -4.56, "optB88-vdW": -4.33, "spread": "0.71 eV (14%)"}, "vibrations": "calculated", "log10_prefactor_per_second_at_250_C": 12.2, "notes_on_the_results": {"doubts": ["On its path the molecule comes near its periodic image, so the values include that contact.", "Its reaction energy is that of a lower form of the product, to which no way was calculated."]}}, "other_reactions": [{"equation": "SiPh(OMe)₃ → C₉H₁₃O₃Si* + H*, by C–H scission", "doubts": ["Some of these results are doubtful; see the notes after them."], "r²SCAN+rVV10": {"reaction_energy_eV": -5.09}, "notes_on_the_results": {"doubts": ["On its path the molecule comes near its periodic image, so the values include that contact."]}}], "notes_on_the_results": {"doubts": ["The bound molecule comes within 2.8 Å of its periodic image, so its energy includes that contact."]}}, "SiO₂": {"cell": "1.45 nm², 101 atoms before the gas, 1×1 k-points and 540 eV", "whole_molecule": {"held_by": "2 hydrogen bonds between its O and the face's H", "shortest_distances_Å": {"its O to the face's H": 1.67}, "bader_charge_of_the_bound_molecule_e": 0.09, "binding_energy_eV": {"r²SCAN+rVV10": -1.46, "rev-vdW-DF2": -1.38, "optB88-vdW": -1.76, "HSE06-D3(BJ)": -1.63, "ωB97M-V": -1.53, "spread": "0.38 eV (26%)"}, "vibrations": "calculated", "desorption": {"log10_prefactor_per_second_at_250_C": 20.0, "log10_rate_constant_per_second": {"r²SCAN+rVV10": [3.9, 7.0, 9.1], "rev-vdW-DF2": [4.9, 7.8, 9.7], "optB88-vdW": [0.3, 6.6], "HSE06-D3(BJ)": [1.9, 5.4, 7.7], "ωB97M-V": [3.1, 6.3, 8.5]}}}, "fastest_reaction_by_r²SCAN+rVV10_at_250_C": {"equation": "O–H* + SiPh(OMe)₃ → O–SiPh(OMe)₂* + MeOH", "sort": "exchange of its OMe with the face's O–H", "lengths_at_its_top_Å": {"O–H, parting": 1.34, "Si–O, parting": 1.77, "H–O, forming": 1.09, "Si–O, forming": 2.07}, "reaction_energy_with_the_by_product_in_the_gas_eV": {"r²SCAN+rVV10": -0.95, "rev-vdW-DF2": -0.85, "optB88-vdW": -1.18, "HSE06-D3(BJ)": -1.11, "ωB97M-V": -1.04, "spread": "0.33 eV (35%)"}, "desorption_barrier_of_the_by_product_eV": {"r²SCAN+rVV10": 0.52, "rev-vdW-DF2": 0.46, "optB88-vdW": 0.54, "HSE06-D3(BJ)": 0.49, "ωB97M-V": 0.49, "spread": "0.08 eV (15%)"}, "vibrations": "calculated", "log10_prefactor_per_second_at_250_C": 10.8}}}, "inhibitor_layers": {"Mo(110)": {"form": "a layer of SiC₉H₁₃O₃ from SiPh(OMe)₃, held by C–Mo and O–Mo bonds (SiPh(OMe)₃ → SiC₉H₁₃O₃* + ½ H₂)", "molecules_in_the_cell": 2, "molecules_per_nm2": 1.3, "height_Å": 6.3, "bonds_to_the_face": {"Si–Mo": {"for_each_molecule": 1.0, "mean_Å": 3.16}, "C–Mo": {"for_each_molecule": 13.0, "mean_Å": 2.44}, "O–Mo": {"for_each_molecule": 2.0, "mean_Å": 2.3}}, "share_of_the_face_hidden_from_above": 0.79, "widest_opening_from_above_Å": 3.1, "widest_opening_with_one_missing_Å": 6.3, "energy_of_adding_the_first_eV": {"r²SCAN+rVV10": -4.38, "rev-vdW-DF2": -3.94, "optB88-vdW": -3.69, "spread": "0.69 eV (16%)"}, "loss_by_H₂": {"equation": "C₉H₁₃O₃Si* + H₂ → SiPh(OMe)₃ + H*", "doubts": ["Some of these results are doubtful; see the notes after them."], "note": "In r²SCAN+rVV10 its top is crossed far faster than this, and the rate is set by the escape of what leaves.", "reaction_energy_with_the_by_product_adsorbed_eV": {"r²SCAN+rVV10": -0.96, "rev-vdW-DF2": -0.85, "optB88-vdW": -0.92, "spread": "0.11 eV (11%)"}, "reaction_energy_with_the_by_product_in_the_gas_eV": {"r²SCAN+rVV10": 3.21, "rev-vdW-DF2": 2.85, "optB88-vdW": 2.68, "spread": "0.53 eV (17%)"}, "vibrations": "calculated", "log10_rate_per_molecule_per_second": {"r²SCAN+rVV10": [-37.4, -25.9, -18.1], "rev-vdW-DF2": [-30.0, -19.8, -13.0], "optB88-vdW": [-27.2, -17.6, -11.1], "spread": [10.2, 8.3, 7.0]}, "notes_on_the_results": {"doubts": ["Its path passes through a minimum at -1.59 eV in r²SCAN+rVV10, and its rate includes the wait there, with another state's vibrations standing in for that minimum's.", "The layer is crowded, in that its weakest molecule gains 0.3 eV less than a lone one in r²SCAN+rVV10. Any one molecule's loss can relieve that, so a fast loss may only thin the layer."]}}}, "SiO₂": {"form": "a layer of SiC₈H₁₁O₂ from SiPh(OMe)₃, held by Si–O bonds, in place of some of the face's H (SiPh(OMe)₃ + H* → SiC₈H₁₁O₂* + CH₄O)", "molecules_in_the_cell": 3, "molecules_per_nm2": 2.1, "height_Å": 5.2, "bonds_to_the_face": {"Si–O": {"for_each_molecule": 1.0, "mean_Å": 1.64}}, "hydrogen_bonds": {"the face's O–H to its O": {"for_each_molecule": 0.3, "mean_Å": 1.68}}, "share_of_the_face_hidden_from_above": 0.9, "widest_opening_from_above_Å": 2.0, "widest_opening_with_one_missing_Å": 5.1, "face's_protons_left_in_the_cell": {"O–H": 3}, "energy_of_adding_the_first_eV": {"r²SCAN+rVV10": -0.96, "rev-vdW-DF2": -0.93, "optB88-vdW": -1.13, "HSE06-D3(BJ)": -1.12, "ωB97M-V": -1.0, "spread": "0.20 eV (21%)"}, "loss_by_heat": {"equation": "C₈H₁₁O₂Si* + H* → C₆H₆ + C₂H₆O₂Si*", "doubts": ["Some of these results are doubtful; see the notes after them."], "reaction_energy_with_the_by_product_in_the_gas_eV": {"r²SCAN+rVV10": -0.49, "rev-vdW-DF2": -0.43, "optB88-vdW": -0.24, "HSE06-D3(BJ)": -0.34, "ωB97M-V": -0.43, "spread": "0.25 eV (51%)"}, "vibrations": "calculated", "log10_rate_per_molecule_per_second": {"r²SCAN+rVV10": [-8.0, -1.4], "rev-vdW-DF2": [-7.3, -3.5, -1.0], "optB88-vdW": [-7.3, -3.5, -0.9], "HSE06-D3(BJ)": [-10.4, -6.0, -3.1], "ωB97M-V": [-9.1, -5.0, -2.2]}, "notes_on_the_results": {"doubts": ["The layer is crowded, in that its weakest molecule gains 0.4 eV less than a lone one in r²SCAN+rVV10. Any one molecule's loss can relieve that, so a fast loss may only thin the layer."]}}, "loss_by_H₂": {"equation": "C₈H₁₁O₂Si* + H₂ → C₈H₁₂O₂Si + H*", "doubts": ["Some of these results are doubtful; see the notes after them."], "reaction_energy_with_the_by_product_in_the_gas_eV": {"r²SCAN+rVV10": 1.88, "rev-vdW-DF2": 1.71, "optB88-vdW": 2.15, "HSE06-D3(BJ)": 1.87, "ωB97M-V": 2.01, "spread": "0.44 eV (23%)"}, "vibrations": "calculated", "log10_rate_per_molecule_per_second": {"r²SCAN+rVV10": [-27.6, -21.7, -17.7], "rev-vdW-DF2": [-26.9, -21.1, -17.2], "optB88-vdW": [-28.2, -22.2, -18.1], "HSE06-D3(BJ)": [-27.4, -21.5, -17.6], "ωB97M-V": [-29.3, -23.1, -18.9], "spread": [2.4, 2.0, 1.7]}, "notes_on_the_results": {"doubts": ["The layer is crowded, in that its weakest molecule gains 0.4 eV less than a lone one in r²SCAN+rVV10. Any one molecule's loss can relieve that, so a fast loss may only thin the layer."]}}, "notes_on_the_results": {"doubts": ["By r²SCAN+rVV10 this form wouldn't be taken up in 100 s at 100 Pa and then stay for a second, between 100 and 300 °C, so the layer may not form."]}}}, "precursor_on_a_full_layer": {"Mo(110)": {"cell": "1.54 nm², with 140 atoms in the slab and its layer, 2×2 k-points and a cutoff of 540 eV", "not_searched": ["No further reaction was searched, since in the learned potential the precursor reacts freely with the face itself."], "whole_molecule": {"held_by": "bonding of its O to the face's Mo", "shortest_distances_Å": {"its O to the face's Mo": 2.22}, "height_of_its_Mo_above_the_undisturbed_layer's_highest_heavy_atom_Å": 0.2, "bader_charge_of_the_bound_molecule_e": -0.31, "binding_energy_eV": {"r²SCAN+rVV10": -0.73, "rev-vdW-DF2": -0.61, "optB88-vdW": -0.87, "spread": "0.26 eV (36%)"}, "vibrations": "estimated", "desorption": {"log10_prefactor_per_second_at_250_C": 16.9, "log10_rate_constant_per_second": {"r²SCAN+rVV10": [8.4, 10.1, 11.1], "rev-vdW-DF2": [10.0, 11.3, 12.2], "optB88-vdW": [6.8, 10.0]}}}}, "SiO₂": {"note": "These take the layer as given, though r²SCAN+rVV10 doesn't show it to stay at 150 or 250 or 350 °C.", "cell": "1.45 nm², with 164 atoms in the slab and its layer, 1×1 k-points and a cutoff of 540 eV", "whole_molecule": {"held_by": "no bond or hydrogen bond, going by distances", "shortest_distances_Å": {"its C to an inhibitor's H": 2.74}, "height_of_its_Mo_above_the_undisturbed_layer's_highest_heavy_atom_Å": 0.5, "bader_charge_of_the_bound_molecule_e": -0.02, "binding_energy_eV": {"r²SCAN+rVV10": -0.63, "rev-vdW-DF2": -0.53, "optB88-vdW": -0.81, "HSE06-D3(BJ)": -0.69, "ωB97M-V": -0.66, "spread": "0.28 eV (44%)"}, "vibrations": "estimated", "desorption": {"log10_prefactor_per_second_at_250_C": 16.4, "log10_rate_constant_per_second": {"r²SCAN+rVV10": [10.2, 11.4, 12.2], "rev-vdW-DF2": [11.4, 12.4, 13.0], "optB88-vdW": [8.0, 9.7, 10.7], "HSE06-D3(BJ)": [9.5, 10.9, 11.8], "ωB97M-V": [11.2, 12.0]}}}, "fastest_reaction_by_r²SCAN+rVV10_at_250_C": {"equation": "[C₈H₁₁O₂Si]* + Mo(CO)₆ → [C₈H₁₁O₂Si]Mo(CO)₅* + CO, where the inhibitor's group is in square brackets", "sort": "an attack at a lone pair of the inhibitor's O", "lengths_at_its_top_Å": {"Mo–C, parting": 2.85, "Mo–O, forming": 2.92}, "reaction_energy_with_the_by_product_in_the_gas_eV": {"r²SCAN+rVV10": 0.4, "rev-vdW-DF2": 0.56, "optB88-vdW": 0.27, "HSE06-D3(BJ)": 0.44, "ωB97M-V": 0.21, "spread": "0.35 eV (88%)"}, "desorption_barrier_of_the_by_product_eV": {"r²SCAN+rVV10": 0.24, "rev-vdW-DF2": 0.2, "optB88-vdW": 0.3, "HSE06-D3(BJ)": 0.23, "ωB97M-V": 0.25, "spread": "0.10 eV (42%)"}, "vibrations": "calculated and estimated", "log10_prefactor_per_second_at_250_C": 13.1}}}, "precursor_on_a_layer_with_one_molecule_missing": {"Mo(110)": {"cell": "1.54 nm², with 114 atoms in the slab and its layer, 2×2 k-points and a cutoff of 540 eV", "doubts": ["Some of these results are doubtful; see the notes after them."], "not_searched": ["No further reaction was searched, since in the learned potential the precursor reacts freely with the face itself."], "whole_molecule": {"held_by": "bonding of its C to the face's Mo, bonding of its Mo to the face's Mo and bonding of its O to the face's Mo", "shortest_distances_Å": {"its C to the face's Mo": 2.11}, "height_of_its_Mo_above_the_undisturbed_layer's_highest_heavy_atom_Å": -2.8, "bader_charge_of_the_bound_molecule_e": -3.47, "binding_energy_eV": {"r²SCAN+rVV10": -5.32, "rev-vdW-DF2": -4.83, "optB88-vdW": -4.6, "spread": "0.72 eV (14%)"}, "vibrations": "estimated", "desorption": {"log10_prefactor_per_second_at_250_C": 19.8, "log10_rate_constant_per_second": {"r²SCAN+rVV10": [-43.0, -31.0, -22.9], "rev-vdW-DF2": [-37.1, -26.2, -18.8], "optB88-vdW": [-34.5, -24.1, -17.1], "spread": [8.5, 6.9, 5.8]}}}, "fastest_reaction_by_r²SCAN+rVV10_at_250_C": {"equation": "Mo(CO)₆ → its products* (Mo–C parted)", "doubts": ["Some of these results are doubtful; see the notes after them."], "sort": "the reaction of a pose as DFT relaxed it", "reaction_energy_eV": {"r²SCAN+rVV10": -6.22, "rev-vdW-DF2": -5.54, "optB88-vdW": -5.29, "spread": "0.93 eV (15%)"}, "vibrations": "estimated", "notes_on_the_results": {"doubts": ["No barrier was found on the path to its product, so its rate is an upper limit.", "That nothing hinders its way from the gas is the learned potential's finding alone."]}}, "notes_on_the_results": {"doubts": ["It counts as whole here, but has taken so much charge from the surface that it has all but reacted."]}}, "SiO₂": {"note": "These take the layer as given, though r²SCAN+rVV10 doesn't show it to stay at 150 or 250 or 350 °C.", "cell": "1.45 nm², with 143 atoms in the slab and its layer, 1×1 k-points and a cutoff of 540 eV", "whole_molecule": {"held_by": "no bond or hydrogen bond, going by distances", "shortest_distances_Å": {"its O to the face's O": 2.86}, "height_of_its_Mo_above_the_undisturbed_layer's_highest_heavy_atom_Å": -1.4, "bader_charge_of_the_bound_molecule_e": -0.03, "binding_energy_eV": {"r²SCAN+rVV10": -0.74, "rev-vdW-DF2": -0.66, "optB88-vdW": -0.96, "HSE06-D3(BJ)": -0.89, "ωB97M-V": -0.76, "spread": "0.30 eV (41%)"}, "vibrations": "estimated", "desorption": {"log10_prefactor_per_second_at_250_C": 16.4, "log10_rate_constant_per_second": {"r²SCAN+rVV10": [9.0, 10.4, 11.4], "rev-vdW-DF2": [11.2, 12.0], "optB88-vdW": [6.3, 8.2, 9.5], "HSE06-D3(BJ)": [7.2, 8.9, 10.1], "ωB97M-V": [8.7, 10.2, 11.2]}}}, "fastest_reaction_by_r²SCAN+rVV10_at_250_C": {"equation": "Mo(CO)₆ → Mo(CO)₅* + CO", "sort": "loss of its CO to the gas", "lengths_at_its_top_Å": {"Mo–C, parting": 2.76, "Mo–O, forming": 2.7}, "reaction_energy_with_the_by_product_in_the_gas_eV": {"r²SCAN+rVV10": 0.27, "rev-vdW-DF2": 0.38, "optB88-vdW": 0.07, "HSE06-D3(BJ)": 0.13, "ωB97M-V": 0.12, "spread": "0.31 eV (115%)"}, "desorption_barrier_of_the_by_product_eV": {"r²SCAN+rVV10": 0.12, "rev-vdW-DF2": 0.11, "optB88-vdW": 0.17, "HSE06-D3(BJ)": 0.15, "ωB97M-V": 0.12, "spread": "0.06 eV (50%)"}, "vibrations": "calculated and estimated", "log10_prefactor_per_second_at_250_C": 12.2, "notes_on_the_results": {"doubts": ["The search met a form of the layer that lies 0.41 eV below the one that it was given, and its energies count from that."]}}, "other_reactions": [{"equation": "[C₈H₁₁O₂Si]* + Mo(CO)₆ → [C₈H₁₁O₂Si]Mo(CO)₅* + CO, where the inhibitor's group is in square brackets", "r²SCAN+rVV10": {"reaction_energy_with_the_by_product_in_the_gas_eV": 0.59}, "notes_on_the_results": {"doubts": ["The search met a form of the layer that lies 0.41 eV below the one that it was given, and its energies count from that."]}}], "notes_on_the_results": {"doubts": ["The search met a form of the layer that lies 0.41 eV below the one that it was given, and its energies count from that."]}}}, "comparison": {"about": "These are calculated steps on ideal slabs, and no forecast of whether or where a film grows, even where the methods agree. A rule that we built on such steps called 22 of 50 published cases of selective deposition rightly (44%), where always saying “no selectivity” gets 25. What follows comes from the same states as the rates above. The precursor's uptake is how often an empty site gains it for at least a second. Where the bound molecule stays that long, every collision is assumed to count, less any that a calculated saddle before that state turns back. Otherwise it's the collisions times the chance of its likeliest reaction that leaves its central atom there. It has a range where a product can fall back or carry that atom off, or where the whole molecule, if it ignored its neighbours, would fill most sites but leaves within a second, as the further step that uses that state up takes a second or no time. Where r²SCAN+rVV10 has a by-product leave within that second, its calculated exit is the further step, and gives no range. By our own criterion the inhibitor stays where a lone molecule takes the layer's form within 100 s at 100 Pa, and then can't return to the gas within a second. A form that loses an H to a metal, or an acidic one to a bare metallic nitride's N or a metal's adsorbed O (whose hop to the metal is assumed), stays instead unless it's over 0.2 eV uphill in free energy, with that H adsorbed or gone as H₂ at 0.1 Pa, and always where we lack the H's energy. The layer is then taken to be complete, unless heat removes one of its molecules, or takes one over the top of a scission on a metal (other than a β hydrogen's), within a second, which may only thin it, and the precursor then has no rate. Nor has it where a form that wouldn't last crosses such a top, or loses one of two fragments other than H, sooner than it returns to the gas. Otherwise, where no form stays the surface is taken to be clean, though a few molecules may still break there, and where only another form does, whose layer wasn't calculated, the precursor has no rate. A layer is full by our own cut-off on what a further molecule gains, and a missing molecule's site is as it was before the inhibitor came. Further bonds, cross-links and reactions of a molecule's leftover ligands are left out, and only a few sorts of loss were searched. A form that has given off a by-product is assumed not to return, though on a hydroxylated oxide it might, by taking a neighbouring OH's proton.", "the_inhibitor's_fate": {"Mo(110)": {"note": "These leave out its decomposition, which has no calculated rate.", "r²SCAN+rVV10": ["stays unless it decomposes", "stays unless it decomposes", "stays unless it decomposes"], "rev-vdW-DF2": ["stays unless it decomposes", "stays unless it decomposes", "stays unless it decomposes"], "optB88-vdW": ["stays unless it decomposes", "stays unless it decomposes", "stays unless it decomposes"]}, "SiO₂": {"r²SCAN+rVV10": ["reacts too slowly to stay", "reacts too slowly to stay", "reacts too slowly to stay"], "rev-vdW-DF2": ["reacts too slowly to stay", "reacts too slowly to stay", "reacts too slowly to stay"], "optB88-vdW": ["reacts too slowly to stay", "stays", "stays"], "HSE06-D3(BJ)": ["reacts too slowly to stay", "reacts too slowly to stay", "reacts too slowly to stay"], "ωB97M-V": ["reacts too slowly to stay", "reacts too slowly to stay", "reacts too slowly to stay"]}}, "log10_of_the_precursor's_uptake_on_Mo(110)_over_that_on_SiO₂": {"without the inhibitor": {"rev-vdW-DF2": [11.6, 10.3, 9.3], "optB88-vdW": [7.1, 6.6, 6.2]}}, "at_250_C": {"the inhibitor": "By r²SCAN+rVV10, on Mo(110) the inhibitor stays unless it decomposes, and on SiO₂ it reacts too slowly to stay. On Mo(110) one more molecule would still lower the free energy, by about 0.1 eV, so a real layer may be denser, and may block better. On Mo(110) each of its molecules keeps a reactive group on its Si, whose further reactions are left out. On Mo(110) no rate is given for the layer's loss by heat. On SiO₂ the inhibitor would react in about 10^3.4 s, so a longer dose or a slightly lower barrier would leave some of it. By optB88-vdW, on SiO₂ it stays. The film's own surface is like Mo(110), so in this model further doses of the inhibitor would fare on the film as they do there.", "without the inhibitor": "By r²SCAN+rVV10, on Mo(110) the precursor binds by 5.4 eV and stays, and is assumed to be taken up at every collision, which is an upper limit, as any barrier on its way in is left out. On Mo(110) its bound state already has a bond far longer than in the gas, and so is partly reacted. On SiO₂ the precursor is taken up by reacting (Mo(CO)₆ → Mo(CO)₅* + CO), at about 10^-5 s⁻¹. Its calculated uptake is at least tenfold faster on Mo(110) by all 3 methods."}}, "run_times": {"about": "Measured hours of all the calculations that this pair draws on, most of which other records share. A card is a GPU.", "programs": ["dft", "dft", "PET-MAD-S 1.6.0", "dft-python", "simple-dftd3 1.7"], "r²SCAN+rVV10": {"core_hours": 1529.67}, "rev-vdW-DF2": {"core_hours": 126.86}, "optB88-vdW": {"core_hours": 112.92}, "HSE06-D3(BJ)": {"core_hours": 66.76, "card_hours": 0.03}, "ωB97M-V": {"core_hours": 266.18, "card_hours": 0.12}, "searches, and other runs": {"core_hours": 614.65, "card_hours": 0.22}}}